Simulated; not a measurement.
{"conductor": "Mo (bcc)", "grain_boundary": "asymmetric 33.6° boundary (-2 -13 5)/(-3 -3 2) (Σ33)", "guest": "C", "series": ["One C atom in each repeat of the asymmetric 33.6° boundary (-2 -13 5)/(-3 -3 2) (Σ33) of Mo (bcc)"], "method_of_the_energies": "Plane-wave PAW DFT in our DFT code, at 0 K, without vibrations or spin–orbit coupling. The periodic cell has 282 atoms, and two boundaries about 16 Å apart, which an inversion makes alike. r²SCAN relaxed its atoms (to 0.015 eV/Å, on a coarser mesh, and without the program's test for saddles) and its third vector. The energies are single points on a mesh of 16 k-points in the whole zone, in a single layer along the normal, with a Gaussian smearing of 0.15 eV extrapolated to none, and with the search for lower electronic states on. Those in PBEsol and RPBE are on r²SCAN's structures, scaled evenly to each method's own bulk volume. The plane waves fade out smoothly around 540 eV in r²SCAN, 510 eV in PBEsol and 510 eV in RPBE. The segregation energy is the cost of moving the guest to the boundary from the perfect crystal, so a negative one favours the boundary. In the perfect crystal the guest has the lowest of 2 forms that r²SCAN relaxed, in holes that a learned potential proposed or in an atom's place. That cell is fixed, and has 144 sites and 64 k-points. Any of the host's atoms that are gained or lost count at the bulk's energy. The clean boundary has the same cutoffs and k-points.", "method_of_the_resistance": "Landauer transmission at zero bias between two semi-infinite perfect crystals, from plane-wave PAW DFT in our DFT code, in r²SCAN, PBEsol and LAK (the meta-GGA of Lebeda, Aschebrock and Kümmel), all on one structure. The junction's potential comes from a slab of 407 atoms, with about 15 Å or more of each crystal, k-points that span 38 Å or more, a Gaussian smearing of 0.1 eV and no search for lower electronic states. Each crystal's potential comes from a bulk run of its own. The plane waves fade out smoothly around 540 eV in r²SCAN, 510 eV in PBEsol and 570 eV in LAK. The conductance per area, G, is averaged over the electrons' energies at 300 K, with the atoms at rest, and is summed over 42 inequivalent k-points in r²SCAN, on a fixed mesh of 10×8. With G₁ and G₂ the perfect crystals' ballistic conductances, the specific resistance is 1/G − (1/G₁ + 1/G₂)/2, a formula that takes the arriving electrons' directions to be randomised. 1 fΩ m² is 10⁻¹⁵ Ω m². The junction is one boundary of the periodic cell, cut midway to the next on each side, and not relaxed again. The program's second, refined self-consistent run was left out.", "structure_found_by": "The clean boundary is the lowest that r²SCAN relaxed after a search on learned potentials. The learned potential PET-MAD relaxed one C atom in each of 231 of the boundary's holes, which gave 76 unlike sites that lie within 4 Å of its plane and beside a disturbed atom. This series takes that potential's three lowest, and others spread evenly over its ranks. This one was number 16 from the lowest, and r²SCAN relaxed it, with no annealing. The guests repeat with the cell.", "tests": "For three lone O and C atoms at such boundaries in Ru and Cu, finer meshes at the boundary changed the segregation energy by at most 0.025 eV (2.5%). A finer sum over k-points, with 15 Å of each crystal in place of 11, changed the added resistance by at most 3% of itself. Thicker grains weren't tested with a guest. Without one, grains about 1.7 times as thick changed the resistance by 7% in MoSi2, by 4% in Cu and by under 2% in seven other conductors. On 15 ordered grain boundaries in 11 conductors, 25 Å of each crystal in the slab changed the resistance by at most 0.5%. As a second code, SIESTA with TBtrans repeated 21 of our smaller general boundaries and faults in PBEsol, on the same structures and by the same formula. Of those, 9 had guests, and all were drawn at random. Our DFT code's whole resistance differed from SIESTA's by a median 0.9%, and by at most 19%.", "lab_check": "We found no usable measurement of what a known amount of an impurity adds to a boundary's resistance. On elemental metals' clean boundaries this method missed its lab check, as in earlier studies, since real polycrystals resisted up to several times as much. These energies haven't been compared with measurements.", "geometry": {"chosen": "At random, from the boundaries with unlike planes on the two sides that fit a small periodic cell, are turned by over 15° and lie over 10° from a symmetric one, leaving out those near Σ3 to Σ11. It stands for a general boundary, but isn't a draw from a real film's.", "lower grain": {"plane": "(-2 -13 5)", "along_x": "[-1 -1 -3]"}, "upper grain": {"plane": "(-3 -3 2)", "along_x": "[-1 -1 -3]"}, "disorientation_deg": 33.6, "that_smallest_equivalent_rotation's_axis_from_the_boundary's_normal_deg": 90, "sigma": 33, "largest_strain_of_either_grain_in_the_plane_percent": 0.0, "r²SCAN_lattice_constants_A": [3.151, 3.151, 3.151]}, "guests_per_nm2": 0.72, "segregation_energy_eV": {"r²SCAN": -1.75, "PBEsol": -1.82, "RPBE": -1.64}, "resistance": {"r²SCAN": {"specific_resistance_fOhm_m2": 0.902, "conductance_per_fOhm_m2": 0.5796, "perfect_crystal's_ballistic_conductance_per_fOhm_m2": {"lower grain": 1.22, "upper grain": 1.21}, "percent_of_channels_reflected": {"lower grain": 52.6, "upper grain": 51.9}, "percent_that_must_reflect_for_want_of_a_channel_at_the_same_wavevector_of_this_cell": {"lower grain": 6.0, "upper grain": 4.0}, "change_in_the_resistance_on_every_other_k_point_percent": 0.7}, "PBEsol": {"specific_resistance_fOhm_m2": 0.869, "conductance_per_fOhm_m2": 0.6001, "perfect_crystal's_ballistic_conductance_per_fOhm_m2": {"lower grain": 1.27, "upper grain": 1.24}, "percent_of_channels_reflected": {"lower grain": 52.6, "upper grain": 51.8}, "percent_that_must_reflect_for_want_of_a_channel_at_the_same_wavevector_of_this_cell": {"lower grain": 5.0, "upper grain": 4.0}, "change_in_the_resistance_on_every_other_k_point_percent": 0.8}, "LAK": {"specific_resistance_fOhm_m2": 0.956, "conductance_per_fOhm_m2": 0.5527, "perfect_crystal's_ballistic_conductance_per_fOhm_m2": {"lower grain": 1.18, "upper grain": 1.17}, "percent_of_channels_reflected": {"lower grain": 53.1, "upper grain": 52.6}, "percent_that_must_reflect_for_want_of_a_channel_at_the_same_wavevector_of_this_cell": {"lower grain": 6.0, "upper grain": 5.0}, "change_in_the_resistance_on_every_other_k_point_percent": 0.5}}, "its_range_across_methods_as_percent_of_their_mean": 9.6, "resistivity_that_one_such_boundary_across_a_line_every_10_nm_would_add_uOhm_cm": {"r²SCAN": 9.02, "PBEsol": 8.69, "LAK": 9.56}, "the_clean_boundary": {"r²SCAN_energy_J_m2": 2.08, "specific_resistance_fOhm_m2": {"r²SCAN": 0.838, "PBEsol": 0.813, "LAK": 0.886}}, "added_resistance": {"fOhm_m2": {"r²SCAN": 0.063, "PBEsol": 0.056, "LAK": 0.07}, "as_percent_of_the_clean": {"r²SCAN": 7.6, "PBEsol": 6.9, "LAK": 7.9}, "agreement": "Every method has the resistance rise.", "fOhm_m2_on_every_other_k_point": {"r²SCAN": 0.058, "PBEsol": 0.054, "LAK": 0.065}}, "the_boundary": {"about": "In r²SCAN, against the perfect crystal with as many atoms. An atom is disturbed if its dozen or so nearest neighbours lie, as a root mean square, over 0.27 Å from their places on either side. Those counts, the distances and the holes are of the host's atoms alone. A guest's neighbours reach to 1.25 times its shortest bond to another element, allowing for the atoms' sizes.", "guests": [{"height_over_the_boundary's_plane_A": 1.7, "neighbours_A": [["Mo", 2.1], ["Mo", 2.12], ["Mo", 2.13], ["Mo", 2.13], ["Mo", 2.14], ["Mo", 2.17]], "Voronoi_volume_A3": 10.2, "Bader_charge_e": -1.51}], "the_guest_in_the_bulk": {"sort": "an added atom", "neighbours_A": [["Mo", 1.95], ["Mo", 1.95], ["Mo", 2.18], ["Mo", 2.18], ["Mo", 2.18], ["Mo", 2.18]], "Voronoi_volume_A3": 9.2, "Bader_charge_e": -1.56}, "farthest_that_a_host_atom_moved_A": 0.8, "with_the_guests": {"repeat's_area_A2": 139.7, "excess_volume_A3_per_A2": 0.25, "disturbed_atoms_per_nm2": 33.6, "thickness_of_their_layer_A": 6.6, "change_in_pairs_within_3.8_A_per_nm2": {"Mo–Mo": -11.5}, "shortest_distances_A": {"Mo–Mo": {"here": 2.51, "in_the_bulk": 2.73}}, "roomiest_hole's_distance_to_its_atoms_A": {"here": 2.12, "in_the_bulk": 1.76}}, "clean": {"repeat's_area_A2": 139.7, "excess_volume_A3_per_A2": 0.24, "disturbed_atoms_per_nm2": 31.5, "thickness_of_their_layer_A": 5.3, "change_in_pairs_within_3.8_A_per_nm2": {"Mo–Mo": -8.6}, "shortest_distances_A": {"Mo–Mo": {"here": 2.5, "in_the_bulk": 2.73}}, "roomiest_hole's_distance_to_its_atoms_A": {"here": 2.09, "in_the_bulk": 1.76}}}, "structure": {"repeat_in_the_plane_A": [[10.4499, 0.0, 0.0], [0.0, 13.3676, 0.0]], "lower_crystal": {"fills_the_heights_below_A": 0.0, "vectors_A": [[-5.225, 0.0, 0.0], [0.0, -13.3676, 0.0], [0.475, 5.1985, 0.2239]], "atoms_A": [["Mo", 7.6, 4.085, -0.112]]}, "atoms_between_A": [["Mo", 8.075, 9.286, 0.102], ["Mo", 2.848, 9.286, 0.101], ["Mo", 8.552, 1.111, 0.344], ["Mo", 3.329, 1.113, 0.346], ["Mo", 3.799, 6.312, 0.562], ["Mo", 9.024, 6.313, 0.565], ["Mo", 9.497, 11.513, 0.778], ["Mo", 4.273, 11.515, 0.778], ["Mo", 4.752, 3.339, 1.016], ["Mo", 9.977, 3.338, 1.016], ["Mo", 0.0, 8.541, 1.22], ["Mo", 5.226, 8.542, 1.221], ["Mo", 0.476, 0.372, 1.457], ["Mo", 5.702, 0.373, 1.462], ["Mo", 0.953, 5.565, 1.679], ["Mo", 6.176, 5.564, 1.679], ["Mo", 1.421, 10.776, 1.905], ["Mo", 6.648, 10.776, 1.908], ["Mo", 1.903, 2.6, 2.14], ["Mo", 7.125, 2.6, 2.148], ["Mo", 2.376, 7.798, 2.334], ["Mo", 7.6, 7.794, 2.338], ["Mo", 2.853, 13.001, 2.581], ["Mo", 8.076, 13.002, 2.584], ["Mo", 3.332, 4.823, 2.803], ["Mo", 8.56, 4.822, 2.806], ["Mo", 3.792, 10.031, 3.006], ["Mo", 9.015, 10.028, 3.008], ["Mo", 9.502, 1.858, 3.273], ["Mo", 4.278, 1.861, 3.279], ["Mo", 4.748, 7.051, 3.458], ["Mo", 9.975, 7.048, 3.463], ["Mo", -0.01, 12.252, 3.688], ["Mo", 5.217, 12.258, 3.696], ["Mo", 0.49, 4.077, 3.938], ["Mo", 5.715, 4.081, 3.939], ["Mo", 0.944, 9.279, 4.117], ["Mo", 6.168, 9.283, 4.119], ["Mo", 1.424, 1.112, 4.363], ["Mo", 6.648, 1.119, 4.381], ["Mo", 7.121, 6.296, 4.569], ["Mo", 1.891, 6.292, 4.569], ["Mo", 2.363, 11.515, 4.829], ["Mo", 7.588, 11.516, 4.837], ["Mo", 2.868, 3.356, 5.063], ["Mo", 8.097, 3.351, 5.065], ["Mo", 3.317, 8.541, 5.225], ["Mo", 8.547, 8.532, 5.228], ["Mo", 3.81, 0.376, 5.508], ["Mo", 9.028, 0.368, 5.51], ["Mo", 4.272, 5.549, 5.692], ["Mo", 9.511, 5.533, 5.698], ["Mo", 4.697, 10.748, 5.892], ["Mo", 9.92, 10.74, 5.893], ["Mo", 0.006, 2.627, 6.209], ["Mo", 5.231, 2.641, 6.233], ["Mo", 5.692, 7.819, 6.333], ["Mo", 0.465, 7.813, 6.347], ["Mo", 0.933, 12.983, 6.559], ["Mo", 6.164, 13.001, 6.583], ["Mo", 6.693, 4.834, 6.851], ["Mo", 1.455, 4.806, 6.879], ["Mo", 1.871, 9.962, 7.006], ["Mo", 7.101, 9.96, 7.01], ["Mo", 2.372, 1.935, 7.211], ["Mo", 7.636, 1.956, 7.234], ["Mo", 2.832, 7.083, 7.37], ["Mo", 8.073, 7.071, 7.394], ["Mo", 3.208, 12.358, 7.793], ["Mo", 8.44, 12.361, 7.793], ["Mo", 3.786, 4.072, 8.117], ["Mo", 9.1, 4.048, 8.162], ["Mo", 4.22, 9.104, 8.214], ["Mo", 9.45, 9.106, 8.221], ["Mo", 10.279, 1.011, 8.399], ["Mo", 4.98, 1.045, 8.422], ["Mo", 5.251, 6.38, 8.439], ["Mo", 0.035, 6.297, 8.444], ["Mo", 0.246, 11.368, 8.601], ["Mo", 5.465, 11.372, 8.601], ["Mo", 6.151, 3.63, 9.243], ["Mo", 7.786, 5.933, 9.617], ["Mo", 2.583, 5.963, 9.632], ["Mo", 2.697, 1.599, 9.693], ["Mo", 2.748, 10.581, 9.714], ["Mo", 7.972, 10.572, 9.717], ["Mo", 7.931, 1.536, 9.719], ["Mo", 1.185, 3.725, 9.953], ["Mo", 1.367, 8.326, 9.992], ["Mo", 6.602, 8.309, 10.006], ["Mo", 6.674, 12.755, 10.347], ["Mo", 1.456, 12.782, 10.351], ["Mo", 5.057, 5.965, 10.925], ["Mo", 10.266, 5.956, 10.933], ["Mo", 10.373, 1.575, 10.981], ["Mo", 5.148, 10.409, 10.99], ["Mo", 10.384, 10.413, 10.994], ["Mo", 5.183, 1.596, 11.011], ["C", 6.933, 2.879, 11.041], ["Mo", 3.704, 8.202, 11.454], ["Mo", 8.941, 8.207, 11.456], ["Mo", 3.644, 3.769, 11.466], ["Mo", 8.834, 3.732, 11.496], ["Mo", 9.039, 12.672, 11.533], ["Mo", 3.788, 12.702, 11.537], ["Mo", 2.227, 5.993, 12.2], ["Mo", 7.462, 6.05, 12.222], ["Mo", 2.309, 1.571, 12.279], ["Mo", 2.304, 10.448, 12.288], ["Mo", 7.526, 10.444, 12.297], ["Mo", 7.591, 1.403, 12.414], ["Mo", 6.102, 3.765, 12.803], ["Mo", 0.86, 8.199, 12.849], ["Mo", 6.082, 8.209, 12.853], ["Mo", 0.858, 3.774, 12.874], ["Mo", 0.893, 12.679, 12.953], ["Mo", 6.096, 12.651, 12.965], ["Mo", 4.629, 5.987, 13.534], ["Mo", 9.859, 5.976, 13.545], ["Mo", 4.658, 10.432, 13.6], ["Mo", 9.893, 10.427, 13.6], ["Mo", 4.658, 1.542, 13.61], ["Mo", 9.917, 1.534, 13.617], ["Mo", 3.233, 8.207, 14.206], ["Mo", 8.462, 8.209, 14.214], ["Mo", 8.46, 3.761, 14.215], ["Mo", 3.244, 3.774, 14.217], ["Mo", 3.257, 12.678, 14.262], ["Mo", 8.5, 12.642, 14.296], ["Mo", 7.014, 5.984, 14.879], ["Mo", 1.795, 5.986, 14.89], ["Mo", 1.818, 10.43, 14.929], ["Mo", 7.044, 10.43, 14.936], ["Mo", 1.818, 1.533, 14.941], ["Mo", 7.035, 1.524, 14.97], ["Mo", 5.612, 3.765, 15.563], ["Mo", 5.603, 8.216, 15.565], ["Mo", 0.39, 8.206, 15.573], ["Mo", 0.397, 3.757, 15.574], ["Mo", 5.632, 12.66, 15.624], ["Mo", 0.412, 12.656, 15.626]], "upper_crystal": {"fills_the_heights_above_A": 15.928, "vectors_A": [[0.0, -4.4559, 0.0], [5.225, 0.0, 0.0], [-1.425, 2.2279, 0.6717]], "atoms_A": [["Mo", 10.837, 12.667, 15.592]]}}, "run_times": ["relaxations of the guest in the boundary's holes, on the learned potential PET-MAD (282 atoms): 467 s on 32 vCPUs (Intel Xeon).", "r²SCAN relaxation of the boundary with its guest, in our DFT code (282 atoms): 25 s on one H200.", "r²SCAN single points of the grains' perfect crystals, in our DFT code, 2 runs (1 atoms): 9 to 13 s each on one H200.", "r²SCAN relaxation of the clean boundary, in our DFT code (280 atoms): 13 s on one H200.", "relaxations of the guest in the perfect crystal's holes, on the learned potential PET-MAD (145 atoms): 44 s on 32 vCPUs (AMD EPYC).", "r²SCAN relaxation of the guest in the perfect crystal, in our DFT code, 2 runs (144 to 145 atoms): 14 to 24 s each on one H200.", "r²SCAN single point of the perfect supercell, in our DFT code, 2 runs (144 atoms): 8 to 79 s each on one H200.", "r²SCAN single point of the guest in the perfect crystal, in our DFT code (145 atoms): 89 s on one H200.", "PBEsol relaxation of the bulk, in our DFT code (1 atoms): 7 s on 16 vCPUs (AMD EPYC).", "PBEsol single point of the guest in the perfect crystal, in our DFT code (145 atoms): 55 s on one H200.", "PBEsol single point of the perfect supercell, in our DFT code (144 atoms): 38 s on one H200.", "RPBE relaxation of the bulk, in our DFT code (1 atoms): 9 s on 16 vCPUs (AMD EPYC).", "RPBE single point of the guest in the perfect crystal, in our DFT code (145 atoms): 60 s on one H100.", "RPBE single point of the perfect supercell, in our DFT code (144 atoms): 38 s on one H200.", "r²SCAN single point of the bicrystal with its guests, in our DFT code (282 atoms): 164 s on one H200.", "PBEsol single point of the bicrystal with its guests, in our DFT code (282 atoms): 96 s on one H200.", "PBEsol single points of the grains' perfect crystals, in our DFT code (1 atoms): 11 s on one H200.", "RPBE single point of the bicrystal with its guests, in our DFT code (282 atoms): 92 s on one H200.", "RPBE single points of the grains' perfect crystals, in our DFT code (1 atoms): 14 s on one H200.", "r²SCAN single point of the bicrystal, in our DFT code (280 atoms): 155 s on one H200.", "PBEsol single point of the bicrystal, in our DFT code (280 atoms): 84 s on one H200.", "RPBE single point of the bicrystal, in our DFT code (280 atoms): 87 s on one H200.", "r²SCAN transmission in our DFT code, 2 runs (406 to 407 atoms): 482 to 499 s each on one H200.", "PBEsol transmission in our DFT code, 2 runs (406 to 407 atoms): 444 to 462 s each on one H200.", "LAK transmission in our DFT code, 2 runs (406 to 407 atoms): 528 s each on one H200.", "r²SCAN relaxation of the boundary with its guests taken out again, in our DFT code (280 atoms): 26 s on one H200."]}